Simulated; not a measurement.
{"formula": "AgCu2PS4", "space_group": "Pmn2_1", "property": "surface energy and band edges", "of": {"face": "(0 1 0)", "termination": "2 S, with 2 Cu at 0.12 Å beneath it as cut"}, "method": {"name": "r²SCAN on a slab, with HSE06 for the band edges that are marked so", "program": "dft", "known_error": "In our tests on ten faces, ionisation energies were on average 0.4 eV off in HSE06 and 0.8 in r²SCAN, and up to 1.1 and 1.7 too low (MgO), and seven faces' affinities 0.3 and 0.4 eV off on average, and up to 0.9 and 1.2; the surface energy is untested."}, "notes": ["The cut breaks 8.5 Cu–S (2.31 Å) bonds per nm², for the two new faces together.", "The slab is bare and stoichiometric. A learned potential (PET-OMat) chose its cut and starting positions, from which r²SCAN relaxed it, with its middle held. A reconstruction may have been missed.", "The remaining notes are on the crystal's structure and ground state.", "r²SCAN puts Cu's and Ag's filled d levels too high, so such a compound's gap is typically 0.6 to 1.1 eV too narrow, and can close."], "structure": {"cell": {"a": 7.633, "b": 6.267, "c": 6.176}, "sites": [["Ag", "2a", 0, 0.1486, 0], ["Cu", "4b", 0.2486, 0.3187, 0.5009], ["P", "2a", 0, 0.8129, 0.5085], ["S", "2a", 0, 0.1343, 0.5937], ["S", "2a", 0, 0.779, 0.174], ["S", "4b", 0.2204, 0.6622, 0.6333]], "relaxed_in": "r²SCAN", "starting_structure": "a calculated one from the Materials Project", "slab": {"atoms": 48, "thickness_A": 18.8, "surface_cell": {"a": 6.18, "b": 7.63, "gamma": 90.0}}}, "values": {"surface_energy_J_per_m2": 0.21, "ionisation_energy_eV": 5.28, "electron_affinity_eV": 3.76, "ionisation_energy_hse06_eV": 5.89, "electron_affinity_hse06_eV": 3.47, "gap_at_face_eV": 1.52, "tensile_surface_stress_averaged_over_directions_N_per_m": 0.4, "outer_atoms_move_out_from_slab_middle_A": {"S": 0.04}}, "ground_state": {"method": "r²SCAN", "program": "dft", "energy_above_hull_meV_per_atom": 0, "magnetic_order": "none"}, "run_times": {"this_property": ["The learned potential PET-OMat, first guess at the structure, which DFT may not use (16 atoms): 7 s on 4 vCPUs (Intel Xeon).", "The learned potential PET-OMat, screening and relaxations of candidate slabs, 3 runs (at most 128 atoms): from 70 s (1 face) to 7.1 min (14 faces) on 16 vCPUs (AMD EPYC), summing to 11 min.", "r²SCAN relaxation in a fixed cell, 6 runs (cell with vacuum): from 43 s (32 atoms, 9 k-points, 4 steps) to 13 min (96 atoms, 3 k-points, 6 steps) on 16 vCPUs, summing to 26 min.", "r²SCAN single point, 7 runs: from 11 s (16 atoms, 48 k-points) to 3.9 min (64 atoms, 2 k-points, cell with vacuum) on 4 vCPUs, summing to 9.6 min.", "r²SCAN single point, 5 runs (cell with vacuum): from 40 s (48 atoms, 12 k-points) to 5.9 min (96 atoms, 8 k-points) on 16 vCPUs, summing to 12 min.", "r²SCAN single point with band energies, 3 runs (cell with vacuum): from 1.8 min (48 atoms, 12 k-points, bands at 16 k-points) to 22 min (96 atoms, 8 k-points, bands at 14 k-points) on 16 vCPUs, summing to 31 min.", "r²SCAN single point with band energies (16 atoms, 36 k-points, bands at 1 k-point): 10 s on 4 vCPUs (AMD EPYC).", "HSE06 single point with band energies (16 atoms, 36 k-points, bands at 4 k-points): 2.0 min on 16 vCPUs (Intel Xeon).", "HSE06 single point, 2 runs (4 k-points, cell with vacuum): 4.0 min (32 atoms) and 30 min (48 atoms) on 16 vCPUs (AMD EPYC).", "HSE06 single point (64 atoms, 2 k-points, cell with vacuum): 15 min on 32 vCPUs (Intel Xeon).", "Together these used 40 vCPU-hours.", "These runs were for 3 cuts of its faces together."]}}